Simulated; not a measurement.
{"fragment": "C2H2", "formula": "C2H2", "covered_by": "Si*, 18 in the cell, or 15.6 a nm²", "face": "NiSi₂(111)", "about": "Part of a network of reactions for the thermal atomic layer deposition of NiSi2 on itself. The slab was cut from the crystal at rev-vdW-DF2's lattice (a = 5.437 Å), and is 10.9 Å thick, with its lowest 50% of atoms held and Si outermost. In rev-vdW-DF2 it had the lowest surface energy of 18 endings of 9 low-index faces that aren't polar, each in its smallest cell, at chemical potentials midway between those of the film's equilibria with its two neighbouring solids. In rev-vdW-DF2's tests of this slab with Cl, CO and an adatom, a finer k-mesh than the energies' moved an energy of adsorption by up to 0.02 eV (2.5%), a wider cell (where the site was the same) by 0.009 eV (1.1%), and more held layers by 0.01 eV (1.2%), where the percentages are of those energies' mean size.", "method": "Plane-wave PAW DFT in our DFT code. rev-vdW-DF2 made the structures and vibrations, from starts that learned potentials proposed, and r²SCAN+rVV10, optB88-vdW and RPBE are single points on those structures. optB88-vdW is close kin to rev-vdW-DF2, so their agreement shows little. RPBE has no dispersion, so it binds large fragments too weakly, to the slab and to each other. A star marks what is adsorbed. Energies are electronic, with no zero-point energy unless they say so. PET-MAD ran with D3 dispersion. The slab is Ni36Si72, with its lowest 54 atoms held, in a cell of 1.15 nm² by 30 Å, with a dipole correction. Its k-mesh is 2×2 shifted for structures and 3×3 shifted for energies, which are extrapolated from a Gaussian smearing of 0.2 eV. Each energy had a search for lower electronic states. rev-vdW-DF2's also tested for a magnet, and the other methods have spin only where it found one. In a bond or a structure the slab's atoms are marked (s) and the layer's (l), and z is from the slab's highest atom under the layer alone. Atoms count as bonded within 1.22 times the sum of their covalent radii plus 0.1 Å, and hollows of different stacking aren't told apart. Wavenumbers are with the slab held still, so by the reduced mass the stretch of a bond to one of its atoms is too low, by up to about half where that atom is much the lighter. The layer is held still too, so the stretch of a heavy atom's bond to one of its light atoms can be several times too low. The layer serves as the surface. Its atoms stay near their places in the lowest arrangement found in which all touch the slab, and none of the slab's moves by over about 1.8 Å. Each energy is taken against that layer alone. Whatever the equation names is added to the whole layer. Whether such a layer would form, or last at a process's temperature, isn't tested here.", "the_layer_alone_in_rev-vdW-DF2": {"copies_by_their_bonds": {"Si to 1 Ni and 3 Si": 9, "Si to 1 Si": 9}, "contacts_of_bonding_length_between_copies": {"Si–Si": 27}}, "known_errors": ["Against 9 binding energies of H, O and small molecules on Ru, Rh and Ir, derived from measurements, the mean absolute error was 0.33 eV (29% of the mean size) in rev-vdW-DF2, 0.49 (43%) in r²SCAN+rVV10, 0.33 (29%) in optB88-vdW and 0.29 (25%) in RPBE. In rev-vdW-DF2, all of them were too strong. RPBE's error is mostly that of NH₃ and two alkanes, which it binds too weakly or not at all. In rev-vdW-DF2, 7 differences between them of over 0.2 eV (0.61 on average) were 25% off, and 100% had the right sign. So rev-vdW-DF2 missed our pass mark (0.2 eV and 25%, with differences under 50% off and 85% right in sign). Trends between faces are barely tested. No measured case had a halogen, a precursor or a large ligand, or was on Mo or a compound.", "That check is of clean faces. Among spectators only two values were checked, water's binding among O on Ru and CO's barrier to burning among O on Rh (with 0.44 of a layer, against the measured 0.5), and the mean absolute error was 0.18 eV (20% of the mean size) in rev-vdW-DF2, 0.33 (37%) in r²SCAN+rVV10, 0.18 (21%) in optB88-vdW and 0.27 (30%) in RPBE. These are too few for a pass.", "A lower arrangement may exist. A fragment that is no step's reactant has seldom had such a start.", "Of 161 random states and tops on covered faces, a search twice as long from another seed found one lower by over 0.1 eV for 29 (18%), by 1.12 eV at most, and only a higher one for 25. It found one for 1 of the 2 that had none.", "In 14 random cases with no spin in the narrower cells, VASP's r²SCAN+rVV10 gave the saddles' heights over their two ends within 0.008 eV of this program's on average (1.0% of their mean size), and 0.04 eV at worst."], "search": "The learned potential PET-MAD relaxed 40 starts, and then 16 changes to the lowest. Another learned potential relaxed the lowest again, with more starts. DFT relaxed 2 of the proposed structures.", "reaction": "C2H2(g) → C2H2*", "its_energy_eV": {"covered": {"rev-vdW-DF2": -1.98, "r²SCAN+rVV10": -2.19, "optB88-vdW": -2.14, "RPBE": -1.55, "range": "0.64 eV, 33% of their mean size (0.21 eV without RPBE)", "signs": "agree"}, "clean": {"rev-vdW-DF2": -1.91, "r²SCAN+rVV10": -2.12, "optB88-vdW": -1.86, "RPBE": -1.28}}, "rise_from_the_clean_face_eV": {"rev-vdW-DF2": -0.07, "r²SCAN+rVV10": -0.06, "optB88-vdW": -0.28, "RPBE": -0.27, "range": "0.22 eV, 129% of their mean size (0.22 eV without RPBE)", "signs": "agree"}, "in_rev-vdW-DF2": {"bonded": "C to 1 Si (×2)", "bonded_on_the_clean_face": "C to 1 Ni and 1 Si (×2)", "bonds_to_the_slab_Å": {"C1–Si(l)": [1.89], "C3–Si(l)": [1.92]}, "own_bonds_Å": {"C1–H2": 1.1, "C1–C3": 1.36, "C3–H4": 1.1}, "bader_charge_e": -1.27, "bader_charges_e": {"C1": -0.71, "H2": 0.05, "C3": -0.66, "H4": 0.04}, "work_function_eV": {"the_layer_alone": 4.77, "with_it": 4.38}, "structure_Å": "C1 0.00 0.00 4.70; H2 0.37 0.21 5.71; C3 -1.15 -0.66 4.44; H4 -1.83 -1.05 5.21; Si(l) 0.72 0.42 3.01; Si(l) -1.30 -0.75 2.53"}, "doubts": ["Some of these results are doubtful; see the notes after them."], "notes_on_the_results": {"doubts": ["C2H2* moves an atom of the slab or the layer by 1.34 Å, so it doesn't simply lie on the face as that was cut."]}, "run_times": ["a search for a fragment's layers with the learned potential PET-MAD (129 atoms): 3,088 s on 16 vCPUs (AMD EPYC).", "anneals by molecular dynamics, and relaxations with a learned potential, and not DFT (126 atoms): 99 s on one shared H100.", "relaxations with a learned potential, and not DFT, 2 runs (126 to 130 atoms): 1 to 17 s each on one shared H100.", "rev-vdW-DF2 relaxation of a slab in our DFT code, 4 runs (126 to 130 atoms): 73 to 117 s each on 16 vCPUs (AMD EPYC).", "rev-vdW-DF2 single point on a slab in our DFT code, with a search for lower electronic states, 4 runs (126 to 130 atoms): 62 to 790 s each on 16 vCPUs (AMD EPYC, Intel Xeon).", "a search for a fragment's poses with the learned potential PET-MAD (130 atoms): 214 s on 16 vCPUs (AMD EPYC).", "r²SCAN+rVV10 single point on a slab in our DFT code, with a search for lower electronic states, 2 runs (126 to 130 atoms): 244 to 443 s each on 16 vCPUs (AMD EPYC, Intel Xeon).", "optB88-vdW single point on a slab in our DFT code, with a search for lower electronic states, 2 runs (126 to 130 atoms): 107 to 143 s each on 16 vCPUs (Intel Xeon).", "RPBE single point on a slab in our DFT code, with a search for lower electronic states, 2 runs (126 to 130 atoms): 53 to 82 s each on 16 vCPUs (AMD EPYC).", "rev-vdW-DF2 force constants of an adsorbate by finite differences in our DFT code (130 atoms): 759 s on 16 vCPUs (AMD EPYC)."]}